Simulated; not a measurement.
{"material": "amorphous SiO₂/largely crystalline HfO₂ with an oxide layer of Tm, at 10.9×10¹⁴ cations/cm²", "family": "thinner and thicker dipole layers between amorphous silica and largely crystalline hafnia", "design": {"dopant": "Tm", "codopant": null, "share": 50, "cations": 12}, "added_cations_1e14_per_cm2": {"Tm": 10.88}, "method": "Learned potentials made this structure. NEP89 quenched the two films, and PET-MAD relaxed them, and then, with every mass set to 25 u, melted the middle of the stack at 5000 K, held it at 3200 K for 4.5 ps, cooled it to 1400 K in 9 ps and then to 100 K, and relaxed it. r²SCAN in our DFT code at 500 eV (PAW, Γ point, dipole correction) then relaxed it for up to 12 steps, towards 0.12 eV/Å. Atoms tagged 0 stayed where the potentials put them, and those tagged 2 moved as one body. The undoped stacks' and crystalline oxides' values were calculated beforehand in our DFT code, with the same PAW files. A threshold shift is the vacuum step of a blank, which is the same stack with a layer of HfO₂, less this stack's. The learned potential is poor for open 4f shells, so it melted Lu in place of Tm, and only the DFT relaxation tells the two apart. There Tm is trivalent, with its 4f electrons held in the core, so their levels are left out of the gap. The blank's layer has as many cations as this one. What HSE06 adds to the blank is taken from a blank with eight. No cell was tested for whether bonds still join the silica to the hafnia.", "check_against_measurements": "At this dose the method failed its check. With La, Al and Y, mean shifts from the blank were 0.37 V off, where predicting no shift gives 0.29, though the three came out in the measured order. From the stack with no layer, which wasn't the check's zero, they were 0.20 V off. The measured values were interpolated or scaled from other doses, and the other elements and quantities are unchecked at this one. No measured shift was compared for Tm.", "limits": "There is no silicon channel, gate metal or fixed charge, and the layer was put at the interface by hand. The potentials have no explicit long-range electrostatics. PET-MAD's energies favour large dipoles more than r²SCAN's do, so it probably exaggerates differences between layers. The slab's free faces can set its gap. The melt's height is fixed by an assumed volume for each oxide, which the added thickness mostly repeats.", "note": "This is one small glass. Its step scatters from glass to glass by 0.6 to 1.2 V, depending on the layer, so only the mean of many is a prediction. A state's shares are as our DFT code divides it among the atoms, and another division would give other shares.", "caution": "Some of these results are doubtful; see the notes after them.", "zero_of_the_shifts": "The blank only adds HfO₂ to HfO₂, which should shift nothing, yet its vacuum step lies 0.41 ± 0.05 V from that of the stack with no layer, for an unknown cause. So the zero of these shifts is unsure by about that much, and those from the blank were mostly more negative than the measured ones. This layer's mean shift is negative from the blank and positive from the stack with no layer, so the calculation doesn't show which way it moves a threshold.", "threshold_shift_of_all_cells_V": {"mean": -0.392, "standard_error": 0.08, "cells": 128, "mean_from_the_stack_with_no_layer": 0.018}, "r2SCAN": {"vacuum_step_hafnia_less_silica_eV": -0.124, "slab_gap_eV": 3.921, "highest_filled_state_shares": {"Si": 0.0, "O": 0.96, "Hf": 0.04, "Tm": 0.0}, "lowest_empty_state_shares": {"Si": 0.15, "O": 0.63, "Hf": 0.02, "Tm": 0.2}, "threshold_shift_V": -1.63, "largest_force_left_eV_per_angstrom": 0.098, "dopants": {"Tm": {"effective_coordination_number": 5.27, "oxygen_bond_angstrom": 2.211, "share_of_its_oxygens_on_Si": 0.57, "share_of_its_oxygens_on_Hf": 0.45}}, "Si_O_Si_bridges": 37, "oxygens_on_one_Si": 22, "O_O_bonds": 0}, "structure_from_the_learned_potentials": {"cell_angstrom": [10.5, 10.5, 30.0], "elements": "Si O O O O O O O O O Si O Si O O Si Si Si O O O O Si O O O O O Si O O Si O O O Si Si O O O O O O O O Si O Si O O Si Si Si O Si Si Si Si O O Si O O Si O O O Si O O Si O O O Hf Hf Hf O O Hf Hf O O O O Hf O O O Hf O O Hf O O O Hf O O Hf Hf Hf O Hf O O O O Hf O Hf O O O Hf Hf O O O O Hf O Hf O Hf O O O O Hf O O O O O O O Hf O O O O Hf Hf Tm O O O O O O O O Tm Tm O Tm Tm Tm O Tm Tm O O O O Tm Tm O Tm Tm O O O", "tags": "101111111000101100001001001001001111110001001000101111111000110011000111211211111111222211121212121221211221222221112122212122121222112111211222111111111111111111111111111111", "positions_angstrom": [[6.001, 4.73, 12.23], [1.604, 3.578, 8.554], [9.102, 1.577, 9.527], [0.441, 2.664, 10.834], [8.222, 0.461, 14.692], [8.027, 9.789, 9.892], [6.514, 0.454, 12.014], [5.577, 4.856, 10.601], [5.497, 9.269, 10.337], [5.848, 6.997, 8.917], [1.526, 3.075, 7.021], [8.261, 9.441, 5.29], [9.567, 0.79, 13.697], [1.726, 1.472, 6.955], [9.891, 6.412, 11.766], [7.176, 7.453, 13.369], [8.939, 3.014, 5.936], [4.393, 4.19, 6.963], [9.164, 0.213, 7.413], [5.529, 4.785, 5.904], [3.935, 0.994, 10.396], [5.599, 0.946, 6.118], [9.341, 0.075, 5.795], [8.655, 6.985, 13.894], [7.541, 5.536, 7.474], [2.897, 3.779, 6.357], [1.474, 2.41, 17.034], [0.413, 10.182, 5.533], [8.28, 0.438, 8.733], [1.958, 7.584, 12.102], [4.138, 5.215, 8.196], [7.196, 8.347, 5.922], [10.469, 5.13, 9.624], [5.54, 1.581, 14.349], [0.644, 0.009, 10.127], [10.181, 1.248, 10.682], [1.222, 9.213, 9.363], [4.658, 4.12, 12.979], [1.435, 9.415, 7.773], [3.192, 10.084, 5.885], [8.231, 4.339, 5.232], [9.619, 2.418, 13.946], [5.116, 2.912, 7.658], [6.744, 0.899, 8.448], [8.468, 6.815, 9.592], [7.1, 5.345, 5.914], [7.702, 2.66, 6.959], [7.386, 6.855, 8.418], [2.862, 9.071, 9.966], [7.171, 6.848, 5.234], [1.047, 3.957, 10.004], [4.833, 5.903, 9.581], [1.02, 0.995, 17.669], [8.212, 4.578, 15.271], [4.315, 10.156, 9.677], [9.959, 6.557, 10.176], [6.913, 9.689, 11.124], [1.708, 10.411, 6.517], [7.702, 8.119, 7.451], [9.097, 1.572, 5.144], [2.068, 6.195, 15.107], [2.206, 4.489, 10.931], [4.488, 10.1, 8.114], [6.295, 1.896, 7.256], [0.424, 7.85, 9.697], [3.852, 9.311, 12.436], [5.653, 8.899, 5.94], [4.717, 10.113, 6.505], [10.487, 3.394, 6.447], [1.208, 7.779, 15.129], [3.258, 8.221, 11.423], [3.947, 6.816, 10.749], [4.701, 5.951, 24.856], [1.071, 5.914, 21.232], [7.649, 4.18, 20.672], [6.14, 9.454, 23.329], [7.526, 4.513, 17.179], [6.258, 4.049, 19.023], [8.836, 9.917, 20.539], [7.358, 0.885, 20.791], [10.284, 5.855, 19.483], [3.652, 2.5, 20.516], [8.806, 2.329, 20.684], [8.828, 5.992, 20.94], [2.26, 5.953, 24.805], [0.89, 2.453, 23.324], [9.952, 9.453, 24.856], [5.025, 0.704, 23.038], [9.939, 0.959, 18.134], [4.893, 2.462, 18.826], [6.622, 7.552, 19.408], [10.274, 7.703, 23.041], [2.43, 7.651, 20.768], [5.026, 7.702, 23.042], [6.285, 2.553, 21.26], [10.276, 4.204, 23.04], [5.369, 9.241, 19.082], [2.26, 2.453, 24.797], [3.63, 6.01, 20.676], [8.806, 4.201, 24.433], [6.143, 2.453, 23.334], [2.442, 4.139, 20.704], [9.952, 5.952, 24.856], [8.141, 7.943, 20.584], [3.772, 9.132, 20.614], [5.026, 4.202, 23.042], [2.301, 0.7, 22.842], [7.298, 2.589, 16.62], [0.891, 5.954, 23.33], [2.26, 9.456, 24.802], [3.554, 4.2, 24.43], [7.511, 2.456, 24.812], [7.554, 4.198, 22.849], [6.738, 1.248, 18.933], [5.197, 5.925, 19.306], [1.892, 4.425, 17.44], [7.553, 0.708, 22.849], [1.22, 2.372, 21.285], [7.552, 7.702, 22.848], [4.701, 9.452, 24.853], [3.554, 0.701, 24.427], [6.46, 9.727, 17.25], [6.14, 5.952, 23.332], [1.467, 7.296, 19.124], [3.555, 7.701, 24.431], [7.51, 9.456, 24.802], [6.359, 9.544, 21.022], [2.304, 4.204, 22.843], [2.545, 6.48, 16.714], [8.805, 7.702, 24.432], [9.954, 2.451, 24.853], [10.274, 0.702, 23.038], [7.438, 8.511, 12.131], [0.951, 5.721, 13.858], [4.701, 2.45, 24.856], [0.243, 5.678, 17.344], [1.275, 10.137, 16.788], [2.917, 0.523, 20.713], [7.511, 5.954, 24.804], [1.031, 4.161, 19.295], [8.697, 4.608, 18.811], [2.303, 7.702, 22.847], [0.89, 9.453, 23.328], [8.806, 0.702, 24.432], [7.992, 0.769, 17.347], [3.579, 4.411, 18.715], [9.432, 7.67, 18.972], [9.475, 0.719, 12.036], [4.374, 7.67, 18.352], [5.974, 5.778, 17.138], [1.692, 0.735, 19.144], [4.08, 9.295, 15.651], [2.404, 4.456, 15.39], [0.703, 7.847, 17.322], [0.076, 7.858, 13.269], [4.366, 2.428, 16.977], [5.968, 10.068, 15.2], [2.226, 9.925, 14.872], [4.65, 7.253, 16.129], [6.211, 5.614, 21.1], [3.796, 2.788, 15.044], [7.446, 2.598, 14.435], [7.367, 3.93, 12.618], [6.27, 6.257, 12.734], [0.141, 10.072, 13.95], [6.327, 8.068, 14.599], [2.898, 5.5, 12.521], [9.363, 4.87, 13.52], [4.341, 0.504, 19.167], [4.455, 0.909, 12.446], [10.392, 0.896, 20.419], [1.247, 9.598, 21.205], [3.48, 6.583, 14.346], [2.897, 1.227, 13.978]]}, "structure_after_r2SCAN": {"cell_angstrom": [10.5, 10.5, 30.0], "elements": "Si O O O O O O O O O Si O Si O O Si Si Si O O O O Si O O O O O Si O O Si O O O Si Si O O O O O O O O Si O Si O O Si Si Si O Si Si Si Si O O Si O O Si O O O Si O O Si O O O Hf Hf Hf O O Hf Hf O O O O Hf O O O Hf O O Hf O O O Hf O O Hf Hf Hf O Hf O O O O Hf O Hf O O O Hf Hf O O O O Hf O Hf O Hf O O O O Hf O O O O O O O Hf O O O O Hf Hf Tm O O O O O O O O Tm Tm O Tm Tm Tm O Tm Tm O O O O Tm Tm O Tm Tm O O O", "tags": "101111111000101100001001001001001111110001001000101111111000110011000111211211111111222211121212121221211221222221112122212122121222112111211222111111111111111111111111111111", "positions_angstrom": [[6.14, 4.61, 12.071], [1.604, 3.578, 8.554], [9.097, 1.62, 9.468], [0.381, 2.804, 10.792], [8.524, 0.599, 14.612], [8.062, 9.803, 9.889], [6.601, 0.175, 12.201], [5.653, 4.84, 10.483], [5.533, 9.267, 10.295], [5.848, 6.997, 8.917], [1.526, 3.075, 7.021], [8.261, 9.441, 5.29], [9.826, 0.887, 13.569], [1.726, 1.472, 6.955], [10.023, 6.377, 11.663], [7.314, 7.31, 13.209], [8.939, 3.014, 5.936], [4.393, 4.19, 6.963], [9.164, 0.213, 7.413], [5.529, 4.785, 5.904], [4.078, 1.078, 10.3], [5.599, 0.946, 6.118], [9.341, 0.075, 5.795], [8.798, 6.936, 13.732], [7.541, 5.536, 7.474], [2.897, 3.779, 6.357], [2.144, 2.554, 16.589], [0.413, 10.182, 5.533], [8.28, 0.438, 8.733], [1.955, 7.687, 12.003], [4.138, 5.215, 8.196], [7.196, 8.347, 5.922], [10.496, 5.227, 9.438], [5.76, 1.715, 14.252], [0.714, 0.136, 10.068], [10.202, 1.346, 10.605], [1.255, 9.286, 9.368], [4.795, 3.903, 12.739], [1.435, 9.415, 7.773], [3.192, 10.084, 5.885], [8.231, 4.339, 5.232], [9.92, 2.517, 13.778], [5.116, 2.912, 7.658], [6.744, 0.899, 8.448], [8.477, 6.837, 9.576], [7.1, 5.345, 5.914], [7.702, 2.66, 6.959], [7.386, 6.855, 8.418], [2.897, 9.125, 9.948], [7.171, 6.848, 5.234], [1.03, 4.069, 9.953], [4.839, 5.909, 9.558], [1.591, 1.167, 17.273], [8.488, 4.662, 14.992], [4.348, 10.174, 9.674], [9.995, 6.614, 10.094], [6.953, 9.559, 11.1], [1.708, 10.411, 6.517], [7.702, 8.119, 7.451], [9.097, 1.572, 5.144], [2.321, 6.409, 14.915], [2.148, 4.632, 10.911], [4.488, 10.1, 8.114], [6.295, 1.896, 7.256], [0.4, 7.958, 9.682], [3.876, 9.419, 12.355], [5.653, 8.899, 5.94], [4.717, 10.113, 6.505], [10.487, 3.394, 6.447], [1.407, 7.894, 14.957], [3.304, 8.253, 11.406], [3.993, 6.826, 10.736], [5.33, 6.176, 24.52], [1.674, 6.108, 20.898], [8.238, 4.399, 20.358], [6.769, 9.679, 22.993], [7.973, 4.699, 16.948], [6.812, 4.265, 18.762], [9.421, 10.131, 20.118], [7.957, 1.079, 20.479], [10.849, 6.067, 19.186], [4.245, 2.732, 20.213], [9.378, 2.548, 20.307], [9.43, 6.24, 20.631], [2.889, 6.178, 24.468], [1.519, 2.678, 22.988], [10.581, 9.678, 24.519], [5.654, 0.929, 22.702], [10.51, 1.219, 17.726], [5.518, 2.63, 18.598], [7.181, 7.786, 19.068], [10.903, 7.928, 22.705], [3.049, 7.882, 20.438], [5.655, 7.927, 22.706], [6.885, 2.761, 20.914], [10.905, 4.429, 22.704], [5.921, 9.47, 18.77], [2.889, 2.678, 24.461], [4.231, 6.252, 20.428], [9.435, 4.427, 24.096], [6.772, 2.678, 22.998], [3.016, 4.373, 20.376], [10.581, 6.178, 24.519], [8.681, 8.164, 20.264], [4.366, 9.381, 20.334], [5.654, 4.427, 22.705], [2.93, 0.926, 22.506], [7.781, 2.742, 16.487], [1.52, 6.179, 22.993], [2.889, 9.682, 24.466], [4.182, 4.426, 24.094], [8.14, 2.681, 24.475], [8.182, 4.424, 22.512], [7.245, 1.308, 18.646], [5.753, 6.162, 19.03], [2.435, 4.672, 17.184], [8.182, 0.933, 22.512], [1.827, 2.574, 20.937], [8.181, 7.928, 22.512], [5.33, 9.677, 24.517], [4.183, 0.926, 24.091], [6.909, 9.866, 16.899], [6.769, 6.177, 22.995], [2.013, 7.49, 18.835], [4.184, 7.926, 24.095], [8.139, 9.681, 24.466], [6.971, 9.737, 20.725], [2.932, 4.43, 22.507], [2.998, 6.666, 16.445], [9.434, 7.927, 24.095], [10.583, 2.676, 24.516], [10.903, 0.927, 22.701], [7.518, 8.261, 11.884], [1.14, 5.809, 13.77], [5.33, 2.675, 24.52], [0.772, 5.875, 17.039], [1.776, 10.292, 16.414], [3.472, 0.758, 20.376], [8.14, 6.179, 24.468], [1.558, 4.34, 18.973], [9.231, 4.855, 18.505], [2.932, 7.928, 22.511], [1.519, 9.678, 22.992], [9.435, 0.927, 24.096], [8.508, 0.868, 17.03], [4.076, 4.724, 18.459], [9.966, 7.882, 18.616], [9.503, 0.798, 11.947], [4.868, 7.89, 18.111], [6.427, 5.977, 16.894], [2.26, 0.971, 18.754], [4.439, 9.449, 15.42], [2.851, 4.675, 15.044], [1.124, 8.154, 17.129], [0.156, 7.903, 13.17], [4.927, 2.805, 16.792], [6.328, 10.157, 14.836], [2.647, 9.809, 14.387], [5.009, 7.413, 15.913], [6.836, 5.875, 20.785], [3.896, 2.742, 15.028], [7.673, 2.713, 14.326], [7.517, 3.828, 12.378], [6.341, 6.09, 12.723], [0.37, 10.146, 13.744], [6.532, 8.074, 14.378], [3.1, 5.397, 12.537], [9.704, 4.828, 13.298], [4.85, 0.708, 18.816], [4.676, 1.208, 12.33], [10.974, 1.132, 20.036], [1.833, 9.846, 20.852], [3.644, 6.895, 14.028], [3.098, 1.262, 13.728]]}, "notes_on_the_results": {"known_limit": "Where our DFT code holds a lanthanide's 4f shell in the core, it uses pslibrary's PAW files with an added f projector. That projector was set by agreement with VASP, so a repeat in VASP isn't wholly independent. "}, "run_times": ["melt and quench of 2 cells with the learned potential PET-MAD, 64 runs (174 atoms): 3,238 to 5,021 s each on 4 vCPUs (AMD EPYC).", "r²SCAN relaxation in our DFT code, 128 runs (174 atoms): 156 to 1,093 s each on 16 vCPUs (AMD EPYC, Intel Xeon).", "HSE06 single point in our DFT code, 4 runs (174 atoms): 609 to 1,750 s each on 16 vCPUs (AMD EPYC, Intel Xeon)."]}